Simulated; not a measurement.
{"formula": "Pd4Zn", "space_group": "R-3m", "property": "magnetic ground state among collinear orders", "method": {"name": "r²SCAN", "program": "dft", "known_error": "On metals with no moment on V to Ni or in an f shell in our tests, it told rightly whether a magnet has a net moment or is an antiferromagnet in 4 of 7, gave moments to 7 of 18 that have no magnetic order, and made weak magnets' moments several times too large. Its competing phases and elements may have used any of our builds. Put on one zero, their energies agreed within 0.13 meV per atom in nine of ten, but about one magnetic run in fifty ended in another state."}, "notes": ["The moments are spins alone, and a site's is that within a sphere whose radius is about 0.4 of its atom's shortest bond.", "A label such as Pd1 counts that element's sites, in the structure's order."], "caution": "Some of these results are doubtful; see the notes after them.", "structure": {"cell": {"a": 2.788, "c": 32.629}, "sites": [["Pd", "6c", 0, 0, 0.2014], ["Pd", "6c", 0, 0, 0.3951], ["Zn", "3a", 0, 0, 0]], "relaxed_in": "r²SCAN", "starting_structure": "a calculated one from the Materials Project"}, "values": {"magnetic_order": "antiferromagnetic", "kind_of_order_is_decided_in_this_method": false, "net_moment_μB_per_formula_unit": 0.0, "site_moments_μB": {"Pd1": [0.29, -0.29], "Pd2": [0.05, -0.05]}, "list_of_orders": [{"order": "the ground state's order (spins opposed in all of the Pd1–Pd1 pairs at 8.77 Å)", "energy_meV_per_magnetic_atom": -0.1}, {"order": "parallel spins", "energy_meV_per_magnetic_atom": 0}, {"order": "no moments", "energy_meV_per_magnetic_atom": 9.1}]}, "ground_state": {"method": "r²SCAN", "program": "dft", "energy_above_hull_meV_per_atom": 77}, "notes_on_the_results": {"notes": ["By their coarse meshes of k-points, the list's energies can be several meV off.", "The magnetic order is undecided, since the lowest states are too close to rank with confidence. One of them has a net moment of 0.6 μB per formula unit, and the values are for another. Spins are parallel out to 8.36 Å, and opposed in all of the Pd1–Pd1 pairs at 8.76 Å and in none at 8.81 Å. The spins form (001) layers 2.3 to 8.6 Å apart, two up and two down. DFT often gives a metal weak moments that the real one lacks, so this one's may not be real.", "This is the lowest state found from ten collinear starts. The list's distances and energies, per magnetic atom, are from rougher runs with fewer k-points, on the structure relaxed from parallel spins. With the two compared states relaxed and with the full k-points, this state lies 0.5 meV per magnetic atom below parallel spins. The atoms that count as magnetic here are half of the Pd."]}}